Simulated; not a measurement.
{"formula": "TlSc(SO4)2", "space_group": "P-3m1", "property": "dielectric response", "method": {"name": "r²SCAN perturbation theory, at 0 K", "program": "dft"}, "notes": ["The indices and the reflectance, at normal incidence, hold well below the gap and above the vibrations, and the polarisability is by Clausius and Mossotti's relation. A single permittivity is a mean over directions, and the single index and the reflectance follow from the mean electronic permittivity. The principal indices are listed lowest first, and the birefringence is their spread.", "Tensors have x along a and y in the plane of a and b, and a Born tensor is that of the atom at its site's listed position, with a row for each direction of the field. An element's sites are numbered in the structure's order.", "The listed frequencies are harmonic, at Γ and transverse, with each degenerate set given once, and a negative one is imaginary. Stability away from Γ wasn't calculated.", "The values leave out spin–orbit coupling.", "The remaining notes are on the crystal's structure and ground state.", "The gap in r²SCAN is typically 20 to 30% too narrow, by our tests."], "caution": "Some of these results are doubtful; see the notes after them.", "values": {"static_permittivity": null, "electronic_permittivity": 2.78, "ionic_permittivity": null, "refractive_index": 1.67, "principal_refractive_indices": [1.655, 1.675, 1.675], "birefringence": 0.02, "reflectance_below_the_gap": 0.063, "electronic_polarisability_Å3_per_formula_unit": 17.0, "static_permittivity_tensor": null, "electronic_permittivity_tensor": [[2.81, 0, 0], [0, 2.81, 0], [0, 0, 2.74]], "born_charges_e": [{"site": "Tl", "mean": 1.69, "tensor": [[1.66, 0, 0], [0, 1.66, 0], [0, 0, 1.74]]}, {"site": "Sc", "mean": 4.5, "tensor": [[4.6, 0, 0], [0, 4.6, 0], [0, 0, 4.31]]}, {"site": "S", "mean": 4.24, "tensor": [[4.5, 0, 0], [0, 4.5, 0], [0, 0, 3.72]]}, {"site": "O1", "mean": -1.51, "tensor": [[-1.24, 0, 0], [0, -1.24, 0], [0, 0, -2.04]]}, {"site": "O2", "mean": -1.94, "tensor": [[-2.73, 1.04, 0.95], [1.04, -1.53, -0.55], [0.69, -0.4, -1.57]]}], "infrared_active_frequencies_cm-1": [31, 62, 125, 269, 359, 411, 570, 637, 1052, 1063, 1201], "permittivity_that_each_adds": null, "other_optical_frequencies_cm-1": [-83, -46, 89, 170, 214, 435, 593, 625, 1045, 1077, 1282], "highest_polar_longitudinal_frequency_cm-1": 1275}, "structure": {"cell": {"a": 5.263, "c": 7.964}, "sites": [["Tl", "1a", 0, 0, 0], ["Sc", "1b", 0, 0, 0.5], ["S", "2d", "1/3", "2/3", 0.2775], ["O", "2d", "1/3", "2/3", 0.0957], ["O", "6i", 0.1811, 0.8189, 0.3431]], "relaxed_in": "r²SCAN", "starting_structure": "a calculated one from the Materials Cloud three-dimensional crystals database, as copied in the data set Massive Atomic Diversity"}, "ground_state": {"method": "r²SCAN", "program": "dft", "energy_above_hull_meV_per_atom": 9, "magnetic_order": "none"}, "notes_on_the_results": {"notes": ["The static permittivity is too unsure to count as a result. A vibration at Γ is imaginary, at 83i cm⁻¹, so in r²SCAN the crystal would distort, unless zero-point motion or heat holds it. The ions' response holds only at a minimum. Moving the atoms along the vibration at 83i cm⁻¹ would lower the space group to P-3. As calculated, the static permittivity would be 13.8 in the plane of a and b and 8.76 along c, with a mean of 12.1.", "The lowest optical vibration's kinetic energy is 100% O, and the highest one's 56% O and 44% S.", "By site, the lowest vibration's kinetic energy is 100% O2.", "The structure's symmetry forbids piezoelectricity.", "The remaining notes are on the crystal's structure and ground state.", "The crystal lies 9 meV per atom above another structure of this formula, one built by analogy with a form of TlScSe₂O₈, in space group C2/m."], "on_the_method": {"known_error": "In our tests against measurements, in r²SCAN, electronic permittivities under 5, in transition metals' compounds, were typically 10% off (4 crystals)."}}, "run_times": {"this_property": ["r²SCAN DFPT Γ-point phonons, permittivity and Born charges with their ground state (12 atoms, 75 k-points, further k-points of its own for the field's response): 15 s on 16 vCPUs (Intel Xeon)."]}}